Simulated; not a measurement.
{"formula": "Cs3OBr", "space_group": "P6_3/mmc", "property": "lattice thermal conductivity", "of": {"temperature_K": 600}, "method": {"name": "the phonons' Boltzmann equation with three-phonon, four-phonon and isotope scattering, and wave-like tunnelling between branches, on forces from r²SCAN+rVV10", "program": "The DFT code, phono3py 4.13 and FourPhonon 1.3, with our own scripts for the force constants", "known_error": "In our tests near 300 K, some in PBEsol, crystals that were too anharmonic for this method or had imaginary modes came out at 0.3 to 4 times the measured value."}, "notes": ["The crystal is taken as perfectly ordered, and any mixing of its elements on one kind of site, as in a solid solution, would usually lower the conductivity, and greatly if their masses differ widely.", "Wavevectors q are in the reciprocal axes of the conventional cell.", "The remaining notes are on the crystal's structure and ground state.", "The gap in r²SCAN+rVV10 is typically 20 to 30% too narrow, by our tests."], "caution": "Some of these results are doubtful; see the notes after them.", "structure": {"cell": {"a": 7.712, "c": 6.981}, "sites": [["Cs", "6h", 0.8382, 0.6764, 0.25], ["O", "2a", 0, 0, 0], ["Br", "2c", "1/3", "2/3", 0.25]], "relaxed_in": "r²SCAN+rVV10", "starting_structure": "a calculated one from the Materials Project"}, "values": {"conductivity_W_per_m_K": null}, "ground_state": {"method": "r²SCAN+rVV10", "program": "dft", "energy_above_hull_meV_per_atom": 0, "magnetic_order": "none"}, "notes_on_the_results": {"notes": ["The conductivity isn't settled, since in displacements as large as thermal motion's at 600 K the cubic forces are 38.1% of the harmonic ones, and we trust force constants of the lattice at rest only up to 30%. The fitted force constants give no imaginary phonon.", "Its phonons' widths are on average 32.9% of their frequencies, counting none as over 100%, where we trust this perturbation theory only up to 8%. Without four-phonon scattering, whose calculated rates are unsure once they are so high, the mean width would be 17.1%. The solution itself came to 0.27 W/(m K), as a mean over directions. That and the figures below may be far off, and count as no values. In our tests, crystals that were too anharmonic mostly came out at 0.4 to 0.9 times their measured conductivities, but CuI at 4 times. The force constants were fitted to the forces in 68 randomly displaced supercells, with Born charges found by perturbation theory with r²SCAN.", "By direction, the solution came to 0.20 W/(m K) in the plane of a and b, and 0.41 along c.", "The heat capacity is 1.14 MJ/(m³ K). In displacements as large as classical thermal motion's, the cubic forces are 38% of the harmonic ones. The strongest bonds set that figure, which says little of a loosely held atom. Over all the modes, most of which carry little heat, the phonons' widths are on average 32.9% of their frequencies, and would be 17.1% without four-phonon scattering. Four-phonon collisions make 34% of the scattering of those that carry the heat.", "Half of the heat is carried by phonons below 32 cm⁻¹, and nine tenths below 228, in a spectrum that reaches 339 and whose widest gap runs from 124 to 169. Half is carried by free paths of over 0.95 nm, in modes that hold 3.9% of the heat capacity. Half is carried by phonons that are faster than 1.8 km/s, and half by those that live longer than 0.70 ps. These medians follow whichever modes still carry the heat, so more scattering can raise them. Those figures are of the mean over directions. In the worst one, half of the heat is carried by modes that hold 0.50% of the heat capacity, and the carriers' velocities have a median component that way of 1.2 km/s, and their lifetimes a median of 1.6 ps. In the best, those are 4.0%, 2.0 km/s and 0.62 ps.", "By frequency, in steps of 50 cm⁻¹ from zero, the shares of the heat are 59, 19, 2, 3, 10 and 4%, with 3% above 300. By branch, counted from the lowest at each wavevector, the first 6 carry 18, 18, 14, 3, 1 and 1%, and the other 24 together 47%.", "These are the 8 modes with the largest shares of the heat on this mesh of 891 wavevectors, each with its number of equivalent wavevectors, its frequency, speed and lifetime, and their joint share: branch 3 at q = (1/9, 0, 0), ×6, 14 cm⁻¹, 2.5 km/s, 6.5 ps, 4.1%; branch 2 at q = (1/9, 0, 1/11), ×12, 11 cm⁻¹, 2.0 km/s, 5.6 ps, 3.6%; branch 3 at q = (1/9, 0, 1/11), ×12, 15 cm⁻¹, 2.1 km/s, 3.8 ps, 2.9%; branch 2 at q = (1/9, 0, 0), ×6, 8 cm⁻¹, 1.4 km/s, 12 ps, 2.3%; branch 1 at q = (1/9, 0, 1/11), ×12, 8 cm⁻¹, 1.3 km/s, 5.3 ps, 1.5%; branch 1 at q = (1/9, 1/9, 1/11), ×12, 12 cm⁻¹, 2.2 km/s, 2.2 ps, 1.4%; branch 2 at q = (1/9, 0, 2/11), ×12, 14 cm⁻¹, 2.0 km/s, 2.6 ps, 1.4%; branch 3 at q = (0, 0, 1/11), ×2, 11 cm⁻¹, 2.6 km/s, 7.6 ps, 1.4%. The modes nearest Γ also stand for the longer waves that the mesh misses, so their shares, and those of the lowest frequencies, depend on the mesh. The four-phonon rates are sampled at random, so the lifetime and share of a mode that is scattered mostly that way can be far off.", "It would be 38% higher without four-phonon scattering, the same with one isotope of each element, and the same by relaxation times, which treat every collision as resisting the flow. Tunnelling between modes gives 44% of it, or 0.12 W/(m K), which is left out of the shares of the heat above. Our own correction for the longest sound waves, which phono3py's mesh samples poorly, gives 4% of the conductivity. In grains of 100 nm, whose walls scatter every phonon, it is 0.26 W/(m K), or 96% as much. That includes 0.12 W/(m K) of tunnelling, which was calculated again with the walls' scattering added to the modes' widths. Of the heat in those grains, tunnelling aside, half is carried below 33 cm⁻¹ and nine tenths below 228, and the lowest three branches carry 48%. With tunnelling, the conductivity within such a grain is 0.19 W/(m K) along a, 0.19 along b and 0.40 along c. Tunnelling isn't calculated again for the mean values without four-phonon scattering and with one isotope of each element, but is held at 0.12 W/(m K).", "By the fitted force constants, the lowest optical mode at Γ is 24 cm⁻¹, moving the atoms mostly perpendicular to c, with 100% of its kinetic energy on Cs; and the lowest mode of the waves that double the cell, at M, is 8 cm⁻¹, moving the atoms mostly along c, with 95% of its kinetic energy on Cs. Under 40 cm⁻¹ the fit can be off by tens of cm⁻¹, and can hide a weak instability. A mode can be low because its atoms are heavy, so these shares needn't show which atom is held most loosely.", "At 600 K its phonons are strongly damped. Heat then also shifts their frequencies, which is left out, and can change the value by a third or more.", "In its harmonic spectrum, by frozen waves, a mode at Γ or on the zone's boundary is too soft, beside the calculation's noise, to be sure of its frequency or that it's real."]}, "run_times": {"this_property": ["Drawing of randomly displaced supercells: 1 s on 4 vCPUs (AMD EPYC).", "r²SCAN+rVV10 single point, 56 runs: from 4 s (40 atoms, 4 k-points) to 28 s (30 atoms, 12 k-points) on 16 vCPUs, summing to 13 min.", "r²SCAN+rVV10 single point, 16 runs: from 15 s (30 atoms, 2 k-points) to 28 s (30 atoms, 4 k-points) on 4 vCPUs (Intel Xeon), summing to 6.4 min.", "r²SCAN DFPT permittivity and Born charges with their ground state (10 atoms, 4×4×4 k-mesh, further k-points of its own for the field's response): 21 s on 16 vCPUs (Intel Xeon).", "phono3py and FourPhonon, phonon Boltzmann transport with three-phonon scattering and randomly sampled four-phonon processes, after a fit of force constants to given forces (10 atoms, 891 three-phonon q-points): 2.2 min on 16 vCPUs (Intel Xeon).", "Together these used 4.6 vCPU-hours."]}}